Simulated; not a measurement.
{"series": "Wet etching by H₃PO₄, with 3 further water molecules: Si–OH, with OH or F on the centre", "what_changes": "the number of F groups on the centre", "about": "These values are gathered from the members' own records, and the series may have further members that aren't given here. A pair of members is compared in the methods that have both. The methods disagree on it if two put it in opposite orders, each by more than any stated margin, and it's otherwise too close to tell if one is within that margin. Signs are counted likewise. A percentage is null where the mean size is within the margin. Agreement between methods doesn't show that they're right.", "quantities": [{"quantity": "the free-energy barrier at 25 °C, in kJ/mol, as the largest rise from the separate reactants, their complex or an intermediate", "methods_and_checks": ["Each cluster is a free molecule, whose name gives the bond that breaks after a dash, or as atoms 1 and 2 of its SMILES, and one step's rate isn't a film's etch rate. The functionals' values are def2-TZVPD single points by PySCF 2.15.1, in SMD water unless another continuum is named, on B3LYP-D4's structures, which a learned potential proposed, and with B3LYP-D4's vibrations. Any CCSD(T) is Psi4 1.11's DLPNO, with MP2's correction to the basis limit and ωB97M-V's solvation. The separate reactants are the cluster alone, and the etchant with its waters, each at 1 mol/L but for water, which is pure. Every method's barrier is along the path whose top is the lowest found by ωB97M-V, though it may start from a minimum beside that path, and every method's highest free energy is on that same path, which needn't be the lowest by the other methods. These calculations missed their check against measurements. ωB97M-V's barriers are 13 kJ/mol (17%) off on average for molecules in water, and order 49 of 53 clearly different pairs rightly, but its differences are about as far off as the measured ones are large. Against films' etch rates it's 27 kJ/mol (30%) off for Si, Ge and their compounds, and 44 (54%) too low for metals' oxides. It orders only 24 of 35 clear pairs of films rightly, and wrongly makes nitride faster than silica in dilute HF, and Ge slower than Si in H₂O₂."], "members": [{"member": "Si(OH)₃–OH", "note": "Associative.", "ωB97M-V": 62.3, "PBE0-D3(BJ)": 56.8, "r²SCAN-D4": 52.1, "LC-ωPBE-D3(BJ)": 59.8, "CCSD(T)": 68.3, "ωB97M-V in C-PCM": 61.5}, {"member": "Si(OH)₂F–OH", "note": "Associative.", "ωB97M-V": 41.6, "PBE0-D3(BJ)": 42.4, "r²SCAN-D4": 37.5, "LC-ωPBE-D3(BJ)": 46.6, "ωB97M-V in C-PCM": 38.8}, {"member": "Si(OH)F₂–OH", "note": "Associative.", "ωB97M-V": 34.5, "PBE0-D3(BJ)": 34.5, "r²SCAN-D4": 29.0, "LC-ωPBE-D3(BJ)": 38.4, "ωB97M-V in C-PCM": 30.8}, {"member": "SiF₃–OH", "note": "Associative. Its record lists a doubt.", "ωB97M-V": 42.0, "PBE0-D3(BJ)": 40.7, "r²SCAN-D4": 36.6, "LC-ωPBE-D3(BJ)": 45.9}]}, {"quantity": "the path's highest free energy above the separate reactants at 25 °C, in kJ/mol", "methods_and_checks": ["Each cluster is a free molecule, whose name gives the bond that breaks after a dash, or as atoms 1 and 2 of its SMILES, and one step's rate isn't a film's etch rate. The functionals' values are def2-TZVPD single points by PySCF 2.15.1, in SMD water unless another continuum is named, on B3LYP-D4's structures, which a learned potential proposed, and with B3LYP-D4's vibrations. Any CCSD(T) is Psi4 1.11's DLPNO, with MP2's correction to the basis limit and ωB97M-V's solvation. The separate reactants are the cluster alone, and the etchant with its waters, each at 1 mol/L but for water, which is pure. Every method's barrier is along the path whose top is the lowest found by ωB97M-V, though it may start from a minimum beside that path, and every method's highest free energy is on that same path, which needn't be the lowest by the other methods. These calculations missed their check against measurements. ωB97M-V's barriers are 13 kJ/mol (17%) off on average for molecules in water, and order 49 of 53 clearly different pairs rightly, but its differences are about as far off as the measured ones are large. Against films' etch rates it's 27 kJ/mol (30%) off for Si, Ge and their compounds, and 44 (54%) too low for metals' oxides. It orders only 24 of 35 clear pairs of films rightly, and wrongly makes nitride faster than silica in dilute HF, and Ge slower than Si in H₂O₂."], "members": [{"member": "Si(OH)₃–OH", "ωB97M-V": 62.3, "PBE0-D3(BJ)": 56.8, "r²SCAN-D4": 52.1, "LC-ωPBE-D3(BJ)": 59.8, "CCSD(T)": 68.3, "ωB97M-V in C-PCM": 61.5}, {"member": "Si(OH)₂F–OH", "ωB97M-V": 41.6, "PBE0-D3(BJ)": 42.4, "r²SCAN-D4": 37.5, "LC-ωPBE-D3(BJ)": 46.6, "ωB97M-V in C-PCM": 38.8}, {"member": "Si(OH)F₂–OH", "ωB97M-V": 34.5, "PBE0-D3(BJ)": 34.5, "r²SCAN-D4": 29.0, "LC-ωPBE-D3(BJ)": 38.4, "ωB97M-V in C-PCM": 30.8}, {"member": "SiF₃–OH", "ωB97M-V": 42.0, "PBE0-D3(BJ)": 40.7, "r²SCAN-D4": 36.6, "LC-ωPBE-D3(BJ)": 45.9}]}, {"quantity": "the free energy of the whole reaction with the neutral reagent, between separate molecules with no explicit water at 25 °C, in kJ/mol", "methods_and_checks": ["Each cluster is a free molecule, whose name gives the bond that breaks after a dash, or as atoms 1 and 2 of its SMILES, and one step's rate isn't a film's etch rate. The functionals' values are def2-TZVPD single points by PySCF 2.15.1, in SMD water unless another continuum is named, on B3LYP-D4's structures, which a learned potential proposed, and with B3LYP-D4's vibrations. Any CCSD(T) is Psi4 1.11's DLPNO, with MP2's correction to the basis limit and ωB97M-V's solvation. The separate reactants are the cluster alone, and the etchant with its waters, each at 1 mol/L but for water, which is pure.", "Against eight measured equilibria, ωB97M-V's net reactions are 28 kJ/mol (109%) too favourable for the four in which HF replaces a borate's OH, and 6 (47%) off on average for the rest."], "members": [{"member": "Si(OH)₃–OH", "ωB97M-V": 7.4, "PBE0-D3(BJ)": 7.0, "r²SCAN-D4": 8.4, "LC-ωPBE-D3(BJ)": 5.6, "CCSD(T)": 5.8, "ωB97M-V in C-PCM": 5.6}, {"member": "Si(OH)₂F–OH", "ωB97M-V": 13.5, "PBE0-D3(BJ)": 13.1, "r²SCAN-D4": 14.4, "LC-ωPBE-D3(BJ)": 11.4, "CCSD(T)": 11.7, "ωB97M-V in C-PCM": 14.5}, {"member": "Si(OH)F₂–OH", "ωB97M-V": 21.8, "PBE0-D3(BJ)": 21.1, "r²SCAN-D4": 22.2, "LC-ωPBE-D3(BJ)": 19.9, "CCSD(T)": 19.3, "ωB97M-V in C-PCM": 22.7}, {"member": "SiF₃–OH", "ωB97M-V": 24.4, "PBE0-D3(BJ)": 24.0, "r²SCAN-D4": 24.9, "LC-ωPBE-D3(BJ)": 23.0, "CCSD(T)": 22.6, "ωB97M-V in C-PCM": 25.2}], "agreement": {"margin": 4.0, "all methods": {"on_each_member's_sign": {"agree": 4, "disagree": 0}, "on_each_pair's_order": {"agree": 5, "disagree": 0, "too_close_to_tell": 1}}, "PBE0-D3(BJ) against ωB97M-V": {"on_each_member's_sign": {"agree": 4, "disagree": 0}, "on_each_pair's_order": {"agree": 5, "disagree": 0, "too_close_to_tell": 1}, "mean_difference": -0.475, "mean_absolute_difference_as_percent_of_the_mean_size": 2.8, "mean_absolute_difference_in_changes_between_members_as_percent_of_their_mean_size": 1.5}, "r²SCAN-D4 against ωB97M-V": {"on_each_member's_sign": {"agree": 4, "disagree": 0}, "on_each_pair's_order": {"agree": 5, "disagree": 0, "too_close_to_tell": 1}, "mean_difference": 0.7, "mean_absolute_difference_as_percent_of_the_mean_size": 4.2, "mean_absolute_difference_in_changes_between_members_as_percent_of_their_mean_size": 3.7}, "LC-ωPBE-D3(BJ) against ωB97M-V": {"on_each_member's_sign": {"agree": 4, "disagree": 0}, "on_each_pair's_order": {"agree": 5, "disagree": 0, "too_close_to_tell": 1}, "mean_difference": -1.8, "mean_absolute_difference_as_percent_of_the_mean_size": 10.7, "mean_absolute_difference_in_changes_between_members_as_percent_of_their_mean_size": 3.7}, "CCSD(T) against ωB97M-V": {"on_each_member's_sign": {"agree": 4, "disagree": 0}, "on_each_pair's_order": {"agree": 5, "disagree": 0, "too_close_to_tell": 1}, "mean_difference": -1.92, "mean_absolute_difference_as_percent_of_the_mean_size": 11.5, "mean_absolute_difference_in_changes_between_members_as_percent_of_their_mean_size": 4.6}, "ωB97M-V in C-PCM against ωB97M-V": {"on_each_member's_sign": {"agree": 4, "disagree": 0}, "on_each_pair's_order": {"agree": 5, "disagree": 0, "too_close_to_tell": 1}, "mean_difference": 0.225, "mean_absolute_difference_as_percent_of_the_mean_size": 6.7, "mean_absolute_difference_in_changes_between_members_as_percent_of_their_mean_size": 14.3}}}]}